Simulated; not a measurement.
{"formula": "Pd3P2S8", "space_group": "P-3m1", "property": "the gap and the moments in a hybrid functional", "method": {"name": "a hybrid functional, starting from the crystal as relaxed in r²SCAN+rVV10", "program": "dft", "settings": {"hybrid": "PBE0"}, "run_in": "PBE0", "as_run": ["The DFT code calculated the crystal as relaxed in r²SCAN+rVV10, with no atom moved, in PBE0, which has 25% exact exchange at every range, with the rest of exchange and correlation from PBE."], "in_general": "Bands and any moments are made self-consistent in the hybrid from the ground state's magnetic order, with atoms held and without spin–orbit coupling. The less a crystal screens, the more exact exchange it needs. In our tests against 125 nonmagnetic solids' measured gaps, HSE06 was mostly nearer where PBE0 gave under 5 eV, which averaged 0.5 too wide. PBE0 was nearer above. Beyond 6.5 eV both fell short. The DFT code gives the levels and the moments, and our own scripts find the band edges among them."}, "notes": ["The DFT code calculated the crystal as relaxed in r²SCAN+rVV10, with no atom moved, in PBE0, which has 25% exact exchange at every range, with the rest of exchange and correlation from PBE."], "structure": {"cell": {"a": 6.882, "c": 7.242}, "sites": [["Pd", "3e", 0.5, 0, 0], ["P", "2d", "1/3", "2/3", 0.3333], ["S", "2d", "1/3", "2/3", 0.5972], ["S", "6i", 0.1794, 0.8206, 0.1872]], "relaxed_in": "r²SCAN+rVV10", "starting_structure": "a measured one from the Crystallography Open Database"}, "values": {"band_gap_by_PBE0_in_eV": 3.31}, "notes_on_the_results": {"notes": ["Band gap (PBE0): 3.31 eV, indirect, from A to K. The least direct gap is 3.51 eV, at K. r²SCAN+rVV10's own gap is 1.69 eV, and its least direct gap is 1.83 eV."]}, "run_times": {"this_calculation": ["PBE0 single point with band energies (13 atoms, 48 k-points, bands at 1 k-point): 18 s on 16 vCPUs (AMD EPYC)."]}}